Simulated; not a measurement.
{"formula": "K3Ca2PuO6", "space_group": "C2/m", "property": "relaxed structure and formation energy", "method": {"name": "r²SCAN", "program": "dft", "known_error": "On compounds of Pa to Cm in our tests, with or without rVV10, it missed over 50 measured formation enthalpies by 0.07 to 0.08 eV per atom and 147 volumes by 2.2% on average."}, "notes": ["A learned potential took the relaxation's first steps, and DFT finished it. No distortion of lower symmetry was looked for, except any that an order of spins or orbitals brings, so the crystal may be unstable against one.", "The values with spin–orbit coupling rest on a further run, with no atom moved and the spins started along c. All the others leave it out. With Pa to Cm we haven't tested the coupling's effect on the formation energy against measurement, and it can differ much between functionals and between programs.", "The hull is built from a list of measured and predicted phases of these elements, in the same method. Most of those were relaxed by a learned potential and then loosely by DFT, which in a few left the potential's cell as it was.", "In our tests the cohesive energies of Th to Cm missed by up to 1 eV per atom.", "The density takes Pu's mass number as 244.", "A label such as K1 counts that element's sites, in the structure's order.", "The formation energy is relative to bcc K, fcc Ca, distorted δ-Pu (not its usual form, antiferromagnetic in r²SCAN, unlike the real metal) and O₂ molecules.", "Our list of phases has no other structure of this formula, so none was compared.", "A partly filled 5f shell has several states in r²SCAN, and a calculation can end in one that is up to 0.1 eV per atom above the lowest, with another gap and another ranking of the magnetic orders.", "The moments on plutonium are the spins alone, without the orbital moment, which opposes the spin and is usually as large or larger. The real moments on plutonium, and their order, may be quite different, or they may vanish.", "Plutonium has no stable isotope, so this crystal is radioactive.", "Its gap is called direct or indirect in the zone of the magnetic cell, which is twice as large as the crystal's primitive cell and folds its bands. r²SCAN puts the filled 5f levels of plutonium too high and the empty ones too low, so the real gap may be much wider than r²SCAN's, as it was by 1.5 to 2 eV in our tests of three dioxides.", "r²SCAN can choose the wrong magnetic order, or give one to a crystal that really has none."], "values": {"formation_energy_eV_per_atom": -2.666, "energy_above_hull_meV_per_atom": 0, "cohesive_energy_eV_per_atom": 4.92, "band_gap_eV": 1.39, "gap_is_direct": true, "least_direct_gap_eV": 1.39, "density_g_per_cm3": 4.66, "volume_Å3_per_atom": 15.98, "magnetic_order": "antiferromagnetic", "kind_of_order_is_decided_in_this_method": true, "net_moment_μB_per_formula_unit": 0.0, "formation_energy_with_spin_orbit_eV_per_atom": -2.695, "band_gap_with_spin_orbit_eV": 1.35, "dimensions_of_bonding": 3, "is_polar": false, "nearest_neighbours_Å": {"Pu–O": 2.17, "Ca–O": 2.39, "K–O": 2.71}, "neighbours": {"K1": "6 O (4 at 2.71 and 2 at 2.90 Å) [KO₆ octahedron, angles 72 to 108°]", "K2": "6 O (2 at 2.72, 2 at 2.75 and 2 at 2.85 Å) [KO₆ octahedron, angles 71 to 105°]", "Ca": "6 O at 2.39 Å [CaO₆ octahedron, angles 76 to 98°]", "Pu": "6 O at 2.17 Å [PuO₆ octahedron, angles 86 to 94°]", "O1": "1 Pu at 2.17 Å, 2 Ca at 2.39 Å and 3 K (2 at 2.75 and 1 at 2.90 Å)", "O2": "1 Pu at 2.17 Å, 2 Ca at 2.39 Å and 3 K (1 at 2.71, 1 at 2.72 and 1 at 2.85 Å)"}, "shortest_distances_of_other_pairs_Å": {"K–K": 3.4, "Ca–Ca": 3.46, "Ca–Pu": 3.46, "K–Ca": 3.64, "K–Pu": 3.67}, "lowest_mixture_of_other_formulas": [{"formula": "K3PuO4", "space_group": "Cmmm", "share_of_atoms": 0.667, "formation_energy_eV_per_atom": -2.341, "structure_is_from": "OQMD"}, {"formula": "CaO", "space_group": "Fm-3m", "share_of_atoms": 0.333, "formation_energy_eV_per_atom": -3.219, "structure_is_from": "the Materials Project"}], "energy_above_that_mixture_meV_per_atom": -32}, "structure": {"cell": {"a": 5.999, "b": 10.383, "c": 6.472, "beta": 108}, "sites": [["K", "2a", 0, 0, 0], ["K", "4g", 0, 0.3277, 0], ["Ca", "4h", 0, 0.1665, 0.5], ["Pu", "2d", 0, 0.5, 0.5], ["O", "4i", 0.259, 0, 0.6895], ["O", "8j", 0.2158, 0.3473, 0.689]], "relaxed_in": "r²SCAN", "before_relaxation": {"source": "a calculated one from the Alexandria database", "space_group": "C2/m", "cell": {"a": 6.052, "b": 10.48, "c": 6.537, "beta": 108.02}, "sites": [["K", "2a", 0, 0, 0], ["K", "4g", 0, 0.3294, 0], ["Ca", "4h", 0, 0.1666, 0.5], ["Pu", "2d", 0, 0.5, 0.5], ["O", "4i", 0.2601, 0, 0.6879], ["O", "8j", 0.2149, 0.348, 0.6883]]}}, "notes_on_the_results": {"notes": ["Through its 6 O, Ca shares edges with 3 Ca and 3 Pu. Through its 6 O, Pu shares edges with 6 Ca. That count leaves out K.", "The relaxed crystal is itself among the listed phases, one from Alexandria."]}, "run_times": {"relaxation_and_ground_state": ["The learned potential PET-OMat, first guess at the structure, which DFT may not use (12 atoms): 5 s on 4 vCPUs (AMD EPYC).", "r²SCAN single point, 10 runs: from 10 s (12 atoms, 32 k-points, spin-polarised, light settings) to 85 s (24 atoms, 16 k-points, spin-polarised, light settings) on 4 vCPUs, summing to 5.2 min.", "r²SCAN single point, 10 runs (spin-polarised): from 13 s (24 atoms, 18 k-points, light settings) to 9.1 min (24 atoms, 120 k-points) on 16 vCPUs, summing to 16 min.", "r²SCAN relaxation, 2 runs (spin-polarised): 47 s (12 atoms, 100 k-points, 6 steps) and 5.8 min (24 atoms, 32 k-points, 4 steps) on 16 vCPUs (Intel Xeon).", "r²SCAN single point with band energies, 3 runs (24 atoms, spin-polarised): from 90 s (18 k-points, bands at 15 k-points) to 18 min (120 k-points, bands at 24 k-points) on 16 vCPUs, summing to 34 min.", "r²SCAN+SOC single point with band energies (24 atoms, 18 k-points, bands at 15 k-points): 16 min on 16 vCPUs (Intel Xeon).", "Together these used 20 vCPU-hours."]}}